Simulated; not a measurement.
{"formula": "K5AuSb2", "space_group": "R-3m", "property": "orbital make-up of the electronic states", "method": {"name": "r²SCAN+rVV10, with Löwdin's projections of the states", "program": "our DFT code", "known_error": "In our tests on 61 crystals, our DFT code and VASP agreed within 0.05 eV on a centre and 1 point on a share nine times in ten, but another choice of orbitals often changes a share by 10 to 60% of itself, and typically moves a centre by 0.1 eV, or by 0.3 for an early metal's d and 0.7 for a metal's p."}, "notes": ["Our DFT code projects the states on free atoms' orbitals, made orthogonal by Löwdin's method, and our own script averages over energy, so counts and shares are approximate.", "A shell's centre is the mean energy of the middle 80% of its filled states, over all its element's atoms, and its marks are the means around their 10% and 90% points. Its count includes its share of the bonds, so a formally empty shell has one too.", "Energies are from the valence-band top, and states are counted down to −12 eV, or −17 for K 3p, Sb 5s and Sb 5p. A shell may have gaps between its marks, so its centre is a mean and needn't be a level. Weight in a distant band can pull a mark far out, and the centre too.", "The shares of the highest filled and the lowest empty state are means over any states that are degenerate with them. Those within 0.3 eV can differ, since a flatter band nearby can outweigh that state.", "These states are calculated without spin–orbit coupling, which would split Au 5d and Sb 5p.", "The remaining notes are on the crystal's structure and ground state.", "The gap in r²SCAN+rVV10 is typically 20 to 30% too narrow, by our tests.", "With spin–orbit coupling a gap in r²SCAN+rVV10 is usually too narrow, so it needn't be nearer the real one than the gap without."], "caution": "Some of these results are doubtful; see the notes after them.", "structure": {"cell": {"a": 5.89, "c": 28.599}, "sites": [["K", "3a", 0, 0, 0], ["K", "6c", 0, 0, 0.1334], ["K", "6c", 0, 0, 0.2833], ["Au", "3b", 0, 0, 0.5], ["Sb", "6c", 0, 0, 0.4077]], "relaxed_in": "r²SCAN+rVV10", "starting_structure": "a calculated one, made by putting other elements into a structure from the Materials Project or the Crystallography Open Database and relaxing it with the learned potential PET-OMat"}, "values": {"filled_shells": {"K 3p": {"electrons_per_atom": 6.0, "centre_eV": -14.95, "lower_mark_eV": -15.5, "upper_mark_eV": -14.6}, "Au 5d": {"electrons_per_atom": 9.8, "centre_eV": -3.79, "lower_mark_eV": -4.1, "upper_mark_eV": -3.3}, "Sb 5s": {"electrons_per_atom": 1.7, "centre_eV": -8.18, "lower_mark_eV": -8.6, "upper_mark_eV": -5.9}, "Sb 5p": {"electrons_per_atom": 4.6, "centre_eV": -0.94, "lower_mark_eV": -3.1, "upper_mark_eV": -0.1}}, "shares_within_0.3_eV_of_the_valence_band_top_percent": {"Sb 5p": 85, "Au 5d": 7, "the rest": 9}, "shares_within_0.3_eV_of_the_conduction_band_bottom_percent": {"Sb 5p": 8, "Sb 5s": 2, "the rest": 90}, "shares_of_the_highest_filled_state_percent": {"Sb 5p": 87, "Au 5d": 7, "the rest": 6}, "shares_of_the_lowest_empty_state_percent": {"Sb 5p": 8, "the rest": 92}}, "ground_state": {"method": "r²SCAN+rVV10", "program": "our DFT code", "energy_above_hull_meV_per_atom": 0, "magnetic_order": "none"}, "notes_on_the_results": {"notes": ["The highest energy at which K 3p holds most of the states is −14.53 eV, and the next band begins 5.80 eV above that.", "The rest of the states lies in shells that aren't named, such as most elements' outer s, or in no orbital, as between the atoms. At the conduction-band bottom it is so large that the named shells are a poor description. Most metals' empty p shells aren't projected on, so their neighbours' counts and shares take in part of that weight.", "The remaining notes are on the crystal's structure and ground state.", "An estimate puts this formula's other structure higher. It rests on a stored DFT result in our DFT code's r²SCAN, shifted by a fit to the scale of our DFT code's r²SCAN+rVV10. Only the shift depends on a structure that a learned potential relaxed."]}, "run_times": {"this_property": ["Our DFT code, r²SCAN+rVV10 single point with density of states (8 atoms, 5×5×5 k-mesh, 11×11×11 k-mesh for the density of states): 31 s on 16 vCPUs (Intel Xeon)."]}}